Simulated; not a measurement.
{"formula": "Cu6SnWSe8", "space_group": "F-43m", "property": "surface energy and band edges", "of": {"face": "(1 1 0)", "termination": "half a plane of Cu4Se4, with Cu2SnWSe4 at 2.00 Å beneath it as cut"}, "method": {"name": "r²SCAN on a slab, with HSE06 for the band edges that are marked so", "program": "dft", "known_error": "In our tests on ten faces, ionisation energies were on average 0.4 eV off in HSE06 and 0.8 in r²SCAN, and up to 1.1 and 1.7 too low (MgO), and seven faces' affinities 0.3 and 0.4 eV off on average, and up to 0.9 and 1.2; the surface energy is untested."}, "notes": ["The cut leaves half of one plane on each side, and a face that ends in a whole plane can have very different values.", "The cut breaks 6.7 Cu–Se (2.43 Å) bonds per nm², for the two new faces together.", "The slab is bare and stoichiometric. A learned potential (PET-OMat) chose its cut and starting positions, from which r²SCAN relaxed it, with its middle held. A reconstruction may have been missed.", "The values leave out spin–orbit coupling.", "The remaining notes are on the crystal's structure and ground state.", "r²SCAN puts Cu's and Ag's filled d levels too high, so such a compound's gap is typically 0.6 to 1.1 eV too narrow, and can close."], "caution": "The crystal's structure or ground state is in some doubt; see the notes after the results.", "values": {"surface_energy_J_per_m2": 0.29, "ionisation_energy_eV": 4.92, "electron_affinity_eV": 4.55, "ionisation_energy_hse06_eV": 5.43, "electron_affinity_hse06_eV": 4.37, "gap_at_face_eV": 0.38, "tensile_surface_stress_averaged_over_directions_N_per_m": 0.0, "outer_atoms_move_out_from_slab_middle_A": {"Se": {"least": -0.07, "greatest": 0.17}, "Cu": -0.48}}, "structure": {"cell": {"a": 11.293}, "sites": [["Cu", "24f", 0.2468, 0, 0], ["Sn", "4c", 0.25, 0.25, 0.25], ["W", "4a", 0, 0, 0], ["Se", "16e", 0.3816, 0.3816, 0.3816], ["Se", "16e", 0.8775, 0.8775, 0.8775]], "relaxed_in": "r²SCAN", "starting_structure": "a calculated one from the Open Quantum Materials Database", "slab": {"atoms": 80, "thickness_A": 20.0, "surface_cell": {"a": 7.99, "b": 11.29, "gamma": 90.0}}}, "ground_state": {"method": "r²SCAN", "program": "dft", "energy_above_hull_meV_per_atom": 0, "magnetic_order": "none"}, "notes_on_the_results": {"notes": ["The remaining notes are on the crystal's structure and ground state.", "The ground state's band edges weren't searched for again with spin–orbit coupling, so its gap with that may be too wide."]}, "run_times": {"this_property": ["The learned potential PET-OMat, first guess at the structure, which DFT may not use (16 atoms): 11 s on 4 vCPUs (AMD EPYC).", "The learned potential PET-OMat, screening and relaxations of candidate slabs, 5 runs (at most 128 atoms): from 88 s (1 face) to 4.2 min (7 faces) on 16 vCPUs, summing to 12 min.", "r²SCAN relaxation in a fixed cell, 5 runs (cell with vacuum): from 34 s (48 atoms, 6 k-points, 6 steps) to 5.2 min (64 atoms, 15 k-points, 5 steps) on 16 vCPUs, summing to 17 min.", "r²SCAN single point, 21 runs: from 14 s (16 atoms, 104 k-points) to 14 min (96 atoms, 28 k-points, cell with vacuum) on 16 vCPUs, summing to 77 min.", "r²SCAN single point, 4 runs (16 atoms): from 52 s (96 k-points) to 4.5 min (490 k-points) on 4 vCPUs (Intel Xeon), summing to 9.2 min.", "r²SCAN single point with band energies (80 atoms, 12 k-points, bands at 14 k-points, cell with vacuum): 2.1 min on 16 vCPUs (AMD EPYC).", "r²SCAN single point with band energies (16 atoms, 4×4×4 k-mesh, bands at 1 k-point): 17 s on 4 vCPUs (Intel Xeon).", "HSE06 single point (16 atoms, 4×4×4 k-mesh): 47 s on 16 vCPUs (AMD EPYC).", "HSE06 single point, 2 runs (6 k-points, cell with vacuum): 7.3 min (48 atoms) and 20 min (64 atoms) on 16 vCPUs (Intel Xeon).", "Together these used 37 vCPU-hours.", "These runs were for 6 cuts of its faces together."]}}